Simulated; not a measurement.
{"material": "amorphous HfO₂ on Si", "family": "amorphous insulators on silicon, germanium and other cubic channels", "design": {"channel": "Si", "host": "Hf", "guest": null, "share": 0.5, "nitrogen": 0}, "what": "one periodic stack of amorphous HfO₂ and Si(001), with two interfaces", "formula": "Hf37O90Si88", "method": "A stack is periodic, with two abrupt interfaces on Si(001), and has no native oxide, interlayer, hydrogen or fixed charge. The insulator has just enough extra anions to take the electrons of the faces' cut bonds. The insulator was melted and quenched between the faces by the learned potential PET-MAD, with every mass set to 25 u, under restraints that keep the channel whole, its back bonds free of anions, the anions apart and the film unpolarised. Then r²SCAN relaxed it for up to about eight steps at one k-point, with the channel's inner planes held, and lined up the two sides by the potentials at their atoms. The insulator's edges are medians over 6 cells of the glass alone, which PET-MAD quenched and r²SCAN relaxed. They are from PBE0 with 1/ε∞ of exact exchange, in one snapshot of PET-MAD's zero-point and 300 K vibrations. The channel's edges are HSE06's at r²SCAN's lattice, with the valence edge raised as spin–orbit coupling raises r²SCAN's. The code is our DFT code, but for the channel's lattice and spin–orbit shift and the glass's ε∞, which are VASP's.", "check_against_measurements": {"summary": "This method failed its check, against internal photoemission from one group on 12 channels and photoemission from seven groups on silicon. Between channels, a change in the insulator's conduction edge over the channel's valence edge was 0.68 eV off (root mean square), where 0.5 was allowed and predicting no change gives 0.70. A change of insulator was 0.69 eV off for electrons, against 0.64, and 0.87 for holes, against 0.92. Without silica, both were about twice as far off as predicting no change. Against internal photoemission, the conduction edges of insulators other than silica lay 0.5 eV too low on silicon, on average, and 0.5 eV too high on germanium. Barriers for holes were 0.7 eV too high on average, and Al₂O₃'s and HfO₂'s on silicon 0.9 to 2.3 eV too high. Nine of the alloy channels weren't compared, SiGe among them. The channel's gap, which the barrier for electrons subtracts, is unchecked, as are the density, the permittivity and the bonds.", "properties": {}}, "caveats": ["The potential feels no long-range field, and it sets where the ions near the interface end up, and so the interface's dipole. Melting eight pairs again in r²SCAN moved their mean barriers by up to 0.7 eV, and the standard errors leave that out.", "A stack has a gap if r²SCAN gives it over 0.3 eV at its one k-point. The others are averaged in, and the mean is unsound if they are the majority.", "By our own rule, a cell is partly crystallised if its cations' strongest Bragg peak is over half a perfect crystal's. Glassy ones have 0.15 to 0.4 of it, and some lie between.", "The hybrid's gaps of these glasses can miss those of real films by about 2 eV either way. Silica's is 9.9 eV against a measured 8.9 (Afanas'ev and Stesmans, 2000)."], "against_photoemission": "In this design's mean, the insulator's conduction edge over the channel's valence edge is 0.30 eV below the median of 3 series of measurements (whose values span 0.1 eV), and the barrier for holes is 0.92 eV above the median of 6 series of measurements (whose values span 0.6 eV).", "this_stack": {"electron_barrier_ev": 1.879, "hole_barrier_ev": 3.238, "r2scan_gap_at_one_k_point_ev": 0.498}, "mean_of_all_stacks": {"electron_barrier_ev": 1.608, "hole_barrier_ev": 3.508, "percent_with_a_gap": 100.0}, "partly_crystallised": false, "strongest_bragg_peak_of_the_cations": 0.342, "mean_atom_of_the_channel_faces": {"bonds_to_insulator_anions": 1.938, "bonds_to_insulator_cations": 0.0, "bonds_along_the_face": 0.125, "share_with_under_four_bonds": 0.0}, "largest_force_left_ev_angstrom": 0.064, "quench_ps": 14.1, "structure_from_learned_potential": {"lattice_angstrom": [[10.88, 0.0, 0.0], [0.0, 10.88, 0.0], [0.0, 0.0, 29.875]], "sites_fractional": [["Si", 0.978, 0.9784, 0.4454], ["Si", 0.2876, 0.2916, 0.451], ["Si", 0.9777, 0.4517, 0.4595], ["Si", 0.2365, 0.7519, 0.4616], ["Si", 0.53, 0.0364, 0.457], ["Si", 0.7515, 0.2448, 0.4663], ["Si", 0.4442, 0.4617, 0.4553], ["Si", 0.7673, 0.7739, 0.4549], ["Si", 0.1253, 0.3732, 0.4078], ["Si", 0.3782, 0.1284, 0.4106], ["Si", 0.1265, 0.8672, 0.4065], ["Si", 0.3598, 0.6229, 0.4118], ["Si", 0.6216, 0.3738, 0.4171], ["Si", 0.8656, 0.1305, 0.4088], ["Si", 0.6191, 0.8769, 0.4107], ["Si", 0.8768, 0.6164, 0.4158], ["Si", 0.9987, 0.2466, 0.3639], ["Si", 0.2514, 0.0013, 0.365], ["Si", 0.9964, 0.7412, 0.365], ["Si", 0.2459, 0.5011, 0.363], ["Si", 0.5037, 0.2534, 0.3655], ["Si", 0.7467, 0.9988, 0.364], ["Si", 0.4945, 0.7465, 0.3666], ["Si", 0.746, 0.4988, 0.3681], ["Si", 0.125, 0.125, 0.3186], ["Si", 0.375, 0.375, 0.3186], ["Si", 0.125, 0.625, 0.3186], ["Si", 0.375, 0.875, 0.3186], ["Si", 0.625, 0.125, 0.3186], ["Si", 0.875, 0.375, 0.3186], ["Si", 0.625, 0.625, 0.3186], ["Si", 0.875, 0.875, 0.3186], ["Si", 0.0, 0.0, 0.2731], ["Si", 0.25, 0.25, 0.2731], ["Si", 0.0, 0.5, 0.2731], ["Si", 0.25, 0.75, 0.2731], ["Si", 0.5, 0.0, 0.2731], ["Si", 0.75, 0.25, 0.2731], ["Si", 0.5, 0.5, 0.2731], ["Si", 0.75, 0.75, 0.2731], ["Si", 0.125, 0.375, 0.2276], ["Si", 0.375, 0.125, 0.2276], ["Si", 0.125, 0.875, 0.2276], ["Si", 0.375, 0.625, 0.2276], ["Si", 0.625, 0.375, 0.2276], ["Si", 0.875, 0.125, 0.2276], ["Si", 0.625, 0.875, 0.2276], ["Si", 0.875, 0.625, 0.2276], ["Si", 0.0, 0.25, 0.1821], ["Si", 0.25, 0.0, 0.1821], ["Si", 0.0, 0.75, 0.1821], ["Si", 0.25, 0.5, 0.1821], ["Si", 0.5, 0.25, 0.1821], ["Si", 0.75, 0.0, 0.1821], ["Si", 0.5, 0.75, 0.1821], ["Si", 0.75, 0.5, 0.1821], ["Si", 0.125, 0.125, 0.1366], ["Si", 0.375, 0.375, 0.1366], ["Si", 0.125, 0.625, 0.1366], ["Si", 0.375, 0.875, 0.1366], ["Si", 0.625, 0.125, 0.1366], ["Si", 0.875, 0.375, 0.1366], ["Si", 0.625, 0.625, 0.1366], ["Si", 0.875, 0.875, 0.1366], ["Si", 0.0031, 0.0038, 0.0889], ["Si", 0.2507, 0.2471, 0.0894], ["Si", 0.0047, 0.4978, 0.0897], ["Si", 0.2482, 0.7496, 0.09], ["Si", 0.5056, 0.9981, 0.092], ["Si", 0.7541, 0.2511, 0.0887], ["Si", 0.5054, 0.5014, 0.0904], ["Si", 0.7489, 0.7484, 0.0906], ["Si", 0.13, 0.3742, 0.0415], ["Si", 0.3905, 0.1263, 0.0465], ["Si", 0.1317, 0.8808, 0.0427], ["Si", 0.3794, 0.627, 0.0456], ["Si", 0.6379, 0.3858, 0.0429], ["Si", 0.8841, 0.1328, 0.0408], ["Si", 0.6286, 0.878, 0.0445], ["Si", 0.8799, 0.6276, 0.0458], ["Si", 0.987, 0.2789, 0.9905], ["Si", 0.2872, 0.9857, 0.0009], ["Si", 0.9782, 0.7768, 0.0012], ["Si", 0.289, 0.473, 0.001], ["Si", 0.5012, 0.2691, 0.0009], ["Si", 0.7734, 0.9862, 0.9994], ["Si", 0.4814, 0.7728, 0.0002], ["Si", 0.782, 0.4923, 0.9941], ["O", 0.5756, 0.8951, 0.5828], ["O", 0.9947, 0.1743, 0.563], ["O", 0.0262, 0.5441, 0.7643], ["O", 0.0413, 0.4553, 0.5098], ["Hf", 0.0826, 0.6113, 0.5545], ["O", 0.7151, 0.241, 0.7897], ["O", 0.044, 0.959, 0.621], ["O", 0.4772, 0.3854, 0.5899], ["Hf", 0.1221, 0.0662, 0.794], ["O", 0.3331, 0.8341, 0.4885], ["O", 0.5569, 0.2837, 0.8599], ["O", 0.6391, 0.2651, 0.7023], ["O", 0.5193, 0.7835, 0.8568], ["O", 0.7614, 0.2292, 0.5213], ["Hf", 0.2809, 0.8551, 0.7355], ["Hf", 0.2571, 0.3889, 0.6412], ["O", 0.6321, 0.1395, 0.6166], ["Hf", 0.5833, 0.3141, 0.6368], ["Hf", 0.3849, 0.9093, 0.5484], ["Hf", 0.2364, 0.4718, 0.8882], ["Hf", 0.6233, 0.6783, 0.655], ["O", 0.8859, 0.732, 0.7711], ["Hf", 0.1585, 0.1171, 0.9045], ["O", 0.966, 0.9651, 0.8187], ["Hf", 0.7351, 0.826, 0.5637], ["O", 0.2007, 0.4715, 0.5739], ["O", 0.7563, 0.3538, 0.61], ["O", 0.716, 0.4784, 0.7713], ["O", 0.9858, 0.1521, 0.7568], ["O", 0.9348, 0.8748, 0.694], ["O", 0.0301, 0.1799, 0.847], ["O", 0.1328, 0.8664, 0.7744], ["O", 0.7133, 0.7012, 0.715], ["Hf", 0.4481, 0.5564, 0.5704], ["O", 0.3308, 0.6204, 0.8763], ["Hf", 0.5412, 0.9885, 0.6442], ["O", 0.0063, 0.7108, 0.9539], ["O", 0.4583, 0.0822, 0.7002], ["O", 0.2582, 0.0389, 0.8479], ["Hf", 0.6183, 0.6809, 0.8986], ["O", 0.2532, 0.5138, 0.9518], ["O", 0.9514, 0.7952, 0.5632], ["Hf", 0.5683, 0.4278, 0.7346], ["O", 0.8793, 0.3817, 0.9782], ["O", 0.2463, 0.0618, 0.9567], ["Hf", 0.1273, 0.3038, 0.55], ["O", 0.0496, 0.4876, 0.9106], ["O", 0.3892, 0.0223, 0.6074], ["O", 0.2588, 0.908, 0.6679], ["O", 0.7286, 0.0386, 0.9519], ["O", 0.3523, 0.5516, 0.6356], ["O", 0.3452, 0.4322, 0.8246], ["Hf", 0.7927, 0.8664, 0.7311], ["Hf", 0.8466, 0.1252, 0.8142], ["O", 0.2277, 0.6259, 0.7961], ["Hf", 0.8979, 0.4545, 0.6359], ["O", 0.6395, 0.1356, 0.4585], ["O", 0.4634, 0.5557, 0.759], ["O", 0.7502, 0.0118, 0.7723], ["Hf", 0.9966, 0.2385, 0.6932], ["Hf", 0.6958, 0.3935, 0.8352], ["O", 0.7582, 0.5618, 0.945], ["O", 0.8754, 0.8773, 0.4628], ["O", 0.7999, 0.2574, 0.8706], ["O", 0.893, 0.3946, 0.7049], ["Hf", 0.964, 0.7862, 0.6368], ["O", 0.4867, 0.01, 0.5073], ["O", 0.206, 0.9719, 0.5595], ["O", 0.587, 0.5457, 0.8531], ["Hf", 0.3202, 0.2062, 0.7229], ["O", 0.9307, 0.552, 0.5821], ["Hf", 0.0569, 0.712, 0.7974], ["O", 0.8185, 0.9935, 0.5634], ["Hf", 0.4167, 0.6367, 0.8179], ["Hf", 0.1924, 0.4469, 0.7781], ["O", 0.2275, 0.2569, 0.4998], ["Hf", 0.0138, 0.9743, 0.5526], ["Hf", 0.3897, 0.2512, 0.8318], ["O", 0.8742, 0.8791, 0.9868], ["O", 0.3807, 0.8764, 0.9841], ["O", 0.1017, 0.4152, 0.8357], ["O", 0.6042, 0.6326, 0.5895], ["O", 0.6646, 0.9713, 0.6967], ["O", 0.2146, 0.3821, 0.7138], ["O", 0.3895, 0.3647, 0.9911], ["O", 0.247, 0.6971, 0.7064], ["O", 0.3945, 0.8169, 0.7873], ["O", 0.046, 0.0239, 0.4899], ["Hf", 0.9181, 0.6167, 0.9076], ["O", 0.539, 0.7113, 0.9558], ["O", 0.4064, 0.308, 0.6706], ["Hf", 0.4295, 0.9473, 0.8395], ["O", 0.1248, 0.6993, 0.6161], ["O", 0.4838, 0.7943, 0.6618], ["O", 0.2561, 0.0404, 0.748], ["O", 0.7143, 0.7454, 0.5046], ["O", 0.456, 0.5192, 0.5056], ["O", 0.2355, 0.2364, 0.5985], ["Hf", 0.6458, 0.1396, 0.9047], ["Hf", 0.8052, 0.1773, 0.5834], ["O", 0.6106, 0.495, 0.6723], ["O", 0.7713, 0.025, 0.8648], ["O", 0.5063, 0.0365, 0.8889], ["O", 0.5662, 0.2297, 0.9548], ["O", 0.3619, 0.7351, 0.5757], ["O", 0.7719, 0.7767, 0.628], ["O", 0.0035, 0.7307, 0.8605], ["O", 0.0346, 0.2433, 0.9379], ["O", 0.4863, 0.0773, 0.7989], ["O", 0.7844, 0.7566, 0.8922], ["Hf", 0.2115, 0.0485, 0.6257], ["O", 0.0348, 0.9847, 0.9108], ["Hf", 0.6074, 0.1213, 0.7442], ["Hf", 0.9075, 0.9028, 0.878], ["Hf", 0.9737, 0.3426, 0.8778], ["O", 0.0595, 0.3708, 0.6395], ["O", 0.1715, 0.1663, 0.6788], ["O", 0.9122, 0.6149, 0.6718], ["O", 0.8926, 0.1747, 0.6485], ["Hf", 0.858, 0.5659, 0.7355], ["O", 0.8673, 0.3541, 0.462], ["Hf", 0.2954, 0.7281, 0.6434], ["O", 0.1412, 0.6856, 0.4962], ["O", 0.2725, 0.2757, 0.8865], ["O", 0.4658, 0.2853, 0.7627], ["O", 0.8505, 0.4825, 0.8597], ["O", 0.2334, 0.2417, 0.7863]]}, "structure_after_r2scan": {"lattice_angstrom": [[10.88, 0.0, 0.0], [0.0, 10.88, 0.0], [0.0, 0.0, 29.875]], "sites_fractional": [["Si", 0.9777, 0.9782, 0.4467], ["Si", 0.2888, 0.2906, 0.4496], ["Si", 0.9773, 0.4516, 0.4585], ["Si", 0.2342, 0.7514, 0.4617], ["Si", 0.5315, 0.0374, 0.4575], ["Si", 0.7518, 0.2464, 0.467], ["Si", 0.4416, 0.4575, 0.4555], ["Si", 0.767, 0.7757, 0.4554], ["Si", 0.1257, 0.3727, 0.4077], ["Si", 0.3795, 0.1278, 0.4106], ["Si", 0.1258, 0.8679, 0.4065], ["Si", 0.3619, 0.6233, 0.412], ["Si", 0.6184, 0.3765, 0.415], ["Si", 0.868, 0.1282, 0.4076], ["Si", 0.6196, 0.8775, 0.4113], ["Si", 0.8765, 0.6183, 0.4166], ["Si", 0.9992, 0.2474, 0.3639], ["Si", 0.2521, 0.0013, 0.3654], ["Si", 0.9959, 0.7414, 0.3654], ["Si", 0.2465, 0.5016, 0.3634], ["Si", 0.5033, 0.2521, 0.3651], ["Si", 0.7455, 0.9982, 0.3642], ["Si", 0.4952, 0.7475, 0.3669], ["Si", 0.7476, 0.4995, 0.3683], ["Si", 0.125, 0.125, 0.3186], ["Si", 0.375, 0.375, 0.3186], ["Si", 0.125, 0.625, 0.3186], ["Si", 0.375, 0.875, 0.3186], ["Si", 0.625, 0.125, 0.3186], ["Si", 0.875, 0.375, 0.3186], ["Si", 0.625, 0.625, 0.3186], ["Si", 0.875, 0.875, 0.3186], ["Si", 0.0, 0.0, 0.2731], ["Si", 0.25, 0.25, 0.2731], ["Si", 0.0, 0.5, 0.2731], ["Si", 0.25, 0.75, 0.2731], ["Si", 0.5, 0.0, 0.2731], ["Si", 0.75, 0.25, 0.2731], ["Si", 0.5, 0.5, 0.2731], ["Si", 0.75, 0.75, 0.2731], ["Si", 0.125, 0.375, 0.2276], ["Si", 0.375, 0.125, 0.2276], ["Si", 0.125, 0.875, 0.2276], ["Si", 0.375, 0.625, 0.2276], ["Si", 0.625, 0.375, 0.2276], ["Si", 0.875, 0.125, 0.2276], ["Si", 0.625, 0.875, 0.2276], ["Si", 0.875, 0.625, 0.2276], ["Si", 0.0, 0.25, 0.1821], ["Si", 0.25, 0.0, 0.1821], ["Si", 0.0, 0.75, 0.1821], ["Si", 0.25, 0.5, 0.1821], ["Si", 0.5, 0.25, 0.1821], ["Si", 0.75, 0.0, 0.1821], ["Si", 0.5, 0.75, 0.1821], ["Si", 0.75, 0.5, 0.1821], ["Si", 0.125, 0.125, 0.1366], ["Si", 0.375, 0.375, 0.1366], ["Si", 0.125, 0.625, 0.1366], ["Si", 0.375, 0.875, 0.1366], ["Si", 0.625, 0.125, 0.1366], ["Si", 0.875, 0.375, 0.1366], ["Si", 0.625, 0.625, 0.1366], ["Si", 0.875, 0.875, 0.1366], ["Si", 0.0016, 0.0027, 0.0893], ["Si", 0.2505, 0.2458, 0.0901], ["Si", 0.0035, 0.4976, 0.0903], ["Si", 0.2466, 0.7497, 0.0907], ["Si", 0.5042, 0.9981, 0.0923], ["Si", 0.7531, 0.2513, 0.0895], ["Si", 0.5038, 0.5016, 0.0913], ["Si", 0.7483, 0.7482, 0.091], ["Si", 0.1261, 0.3705, 0.043], ["Si", 0.3868, 0.1241, 0.0466], ["Si", 0.1269, 0.8772, 0.0431], ["Si", 0.375, 0.6242, 0.0471], ["Si", 0.634, 0.3843, 0.0443], ["Si", 0.8784, 0.1289, 0.0416], ["Si", 0.6248, 0.8751, 0.0453], ["Si", 0.8773, 0.6251, 0.0463], ["Si", 0.9806, 0.2749, 0.9937], ["Si", 0.2824, 0.9812, 0.0026], ["Si", 0.9722, 0.7748, 0.0018], ["Si", 0.2839, 0.4695, 0.0037], ["Si", 0.4977, 0.268, 0.0025], ["Si", 0.7657, 0.9841, 0.0], ["Si", 0.4768, 0.7686, 0.0026], ["Si", 0.7769, 0.489, 0.9963], ["O", 0.5711, 0.8949, 0.5833], ["O", 0.9926, 0.1796, 0.5607], ["O", 0.0073, 0.5407, 0.7688], ["O", 0.0403, 0.4517, 0.5093], ["Hf", 0.0872, 0.6072, 0.5547], ["O", 0.7092, 0.2375, 0.7909], ["O", 0.0364, 0.9633, 0.621], ["O", 0.446, 0.3775, 0.5984], ["Hf", 0.1147, 0.061, 0.7953], ["O", 0.3311, 0.8331, 0.4887], ["O", 0.5501, 0.2869, 0.8616], ["O", 0.6325, 0.266, 0.7031], ["O", 0.505, 0.7823, 0.861], ["O", 0.7589, 0.241, 0.5221], ["Hf", 0.2721, 0.8531, 0.7363], ["Hf", 0.2685, 0.383, 0.6382], ["O", 0.6322, 0.1449, 0.618], ["Hf", 0.5836, 0.3202, 0.6391], ["Hf", 0.3818, 0.9085, 0.5482], ["Hf", 0.223, 0.4654, 0.8922], ["Hf", 0.6153, 0.6782, 0.6527], ["O", 0.8742, 0.7332, 0.7701], ["Hf", 0.1478, 0.1088, 0.9065], ["O", 0.9579, 0.9621, 0.8201], ["Hf", 0.735, 0.839, 0.5617], ["O", 0.2112, 0.4719, 0.5702], ["O", 0.745, 0.364, 0.6095], ["O", 0.698, 0.4763, 0.7704], ["O", 0.9871, 0.1557, 0.7573], ["O", 0.9244, 0.8711, 0.6916], ["O", 0.0172, 0.1756, 0.8496], ["O", 0.1225, 0.8636, 0.7741], ["O", 0.7021, 0.7033, 0.7139], ["Hf", 0.4288, 0.5507, 0.5708], ["O", 0.3099, 0.6183, 0.8784], ["Hf", 0.5365, 0.993, 0.6436], ["O", 0.9974, 0.7106, 0.9536], ["O", 0.4515, 0.0902, 0.6991], ["O", 0.2451, 0.0289, 0.8503], ["Hf", 0.6086, 0.677, 0.9003], ["O", 0.2438, 0.5114, 0.9548], ["O", 0.9382, 0.8036, 0.5632], ["Hf", 0.5415, 0.4266, 0.7335], ["O", 0.8723, 0.3764, 0.9808], ["O", 0.2372, 0.0531, 0.958], ["Hf", 0.1298, 0.3025, 0.547], ["O", 0.036, 0.4814, 0.9143], ["O", 0.3836, 0.0216, 0.6075], ["O", 0.2512, 0.9096, 0.6687], ["O", 0.7175, 0.0334, 0.9522], ["O", 0.3416, 0.5561, 0.6374], ["O", 0.3318, 0.4271, 0.8292], ["Hf", 0.7845, 0.8652, 0.7299], ["Hf", 0.8389, 0.1219, 0.8152], ["O", 0.2123, 0.6222, 0.7979], ["Hf", 0.9022, 0.4463, 0.6371], ["O", 0.6441, 0.1349, 0.4602], ["O", 0.4417, 0.5496, 0.7624], ["O", 0.747, 0.0109, 0.7716], ["Hf", 0.0148, 0.2569, 0.6973], ["Hf", 0.6853, 0.3943, 0.8344], ["O", 0.7516, 0.5572, 0.947], ["O", 0.8736, 0.8808, 0.4656], ["O", 0.787, 0.2531, 0.8724], ["O", 0.8942, 0.3998, 0.7071], ["Hf", 0.9538, 0.7805, 0.6351], ["O", 0.4858, 0.0098, 0.5076], ["O", 0.2013, 0.969, 0.5599], ["O", 0.5742, 0.5444, 0.8543], ["Hf", 0.3138, 0.2051, 0.7275], ["O", 0.9375, 0.5482, 0.5836], ["Hf", 0.0432, 0.7101, 0.7975], ["O", 0.8136, 0.0066, 0.5645], ["Hf", 0.4008, 0.6327, 0.8214], ["Hf", 0.175, 0.4424, 0.7838], ["O", 0.2341, 0.2526, 0.499], ["Hf", 0.0097, 0.9792, 0.5529], ["Hf", 0.3817, 0.2465, 0.8368], ["O", 0.8674, 0.8772, 0.9884], ["O", 0.3772, 0.8728, 0.9862], ["O", 0.0879, 0.4073, 0.8403], ["O", 0.5851, 0.615, 0.591], ["O", 0.6557, 0.9728, 0.6967], ["O", 0.1797, 0.3613, 0.7227], ["O", 0.3867, 0.3644, 0.9924], ["O", 0.2359, 0.6982, 0.7063], ["O", 0.3803, 0.8112, 0.7899], ["O", 0.0465, 0.0288, 0.4902], ["Hf", 0.9089, 0.6136, 0.9086], ["O", 0.5325, 0.7044, 0.9581], ["O", 0.4035, 0.3355, 0.6833], ["Hf", 0.4187, 0.9433, 0.8403], ["O", 0.1194, 0.7036, 0.6146], ["O", 0.4765, 0.7953, 0.6611], ["O", 0.2473, 0.0379, 0.7488], ["O", 0.7095, 0.7491, 0.5048], ["O", 0.4513, 0.5051, 0.507], ["O", 0.2308, 0.233, 0.5967], ["Hf", 0.6376, 0.1404, 0.9051], ["Hf", 0.8056, 0.1894, 0.5836], ["O", 0.605, 0.4973, 0.6741], ["O", 0.7596, 0.0209, 0.8647], ["O", 0.4883, 0.0523, 0.8868], ["O", 0.5636, 0.23, 0.9562], ["O", 0.3536, 0.732, 0.5748], ["O", 0.7622, 0.774, 0.6246], ["O", 0.9891, 0.7268, 0.8603], ["O", 0.0263, 0.2368, 0.9411], ["O", 0.4809, 0.0633, 0.7972], ["O", 0.7724, 0.7536, 0.8938], ["Hf", 0.2057, 0.0474, 0.6259], ["O", 0.0205, 0.98, 0.9126], ["Hf", 0.6021, 0.1209, 0.7449], ["Hf", 0.8957, 0.8985, 0.8787], ["Hf", 0.959, 0.3348, 0.882], ["O", 0.0781, 0.3933, 0.6432], ["O", 0.1803, 0.1702, 0.6776], ["O", 0.9003, 0.6125, 0.6709], ["O", 0.9097, 0.2236, 0.6446], ["Hf", 0.8418, 0.5651, 0.7355], ["O", 0.865, 0.3543, 0.4601], ["Hf", 0.2889, 0.7313, 0.6438], ["O", 0.1383, 0.6856, 0.4962], ["O", 0.2629, 0.2694, 0.8907], ["O", 0.4612, 0.2792, 0.7675], ["O", 0.838, 0.4769, 0.8617], ["O", 0.2309, 0.2312, 0.7921]]}, "definitions": "The barrier for holes is the channel's valence edge less the insulator's, and that for electrons is the insulator's conduction edge less the channel's. By our own rule, the glass's valence edge passes over one filled level for every 20 anions, which in oxides usually puts it 0.2 to 0.7 eV under the highest, and with nitrogen can put it further. Its conduction edge passes over up to as many empty levels that are spread over fewer than ten atoms.", "run_times": ["r²SCAN and HSE06 on the channel's crystal in our DFT code (8 atoms): 26 s on 16 vCPUs (Intel Xeon).", "melt, quench and vibrations of the glass with PET-MAD, 6 runs (99 atoms): 858 to 1,550 s each on 4 vCPUs (AMD EPYC, Intel Xeon).", "r²SCAN relaxation of the glass in our DFT code, 6 runs (99 atoms): 121 to 575 s each on 16 vCPUs (AMD EPYC, Intel Xeon).", "levels of the glass in our DFT code, once with HSE06 and twice with dielectric-dependent PBE0, 6 runs (99 atoms): 457 to 883 s each on 16 vCPUs (AMD EPYC, Intel Xeon).", "melt and quench of the insulator on the channel with PET-MAD, 10 runs (215 atoms): 598 to 1,640 s each on 16 vCPUs (AMD EPYC, Intel Xeon).", "r²SCAN relaxation of the stack in our DFT code, 10 runs (215 atoms): 132 to 196 s each on 16 vCPUs (AMD EPYC, Intel Xeon)."]}